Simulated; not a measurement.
{"formula": "HgZnS2", "space_group": "P3m1", "property": "band gap", "method": {"name": "HSE06, without phonons or spin–orbit coupling, but for the values that name the coupling", "program": "dft", "known_error": "In our tests on 150 semiconductors to which it gave 1 to 4 eV, HSE06 missed the measured gap by 0.3 eV on average, and was up to about 1 eV too narrow in ionic ones."}, "notes": ["The change that spin–orbit coupling makes to the gap is from HSE06 made self-consistent with it."], "caution": "The crystal's structure or ground state is in some doubt; see the notes after the results.", "values": {"band_gap_eV": 1.43, "gap_type": "direct", "valence_top_at": "Γ", "conduction_bottom_at": "Γ", "least_direct_gap_eV": 1.43, "band_gap_with_spin_orbit_eV": 1.42, "least_direct_gap_with_spin_orbit_eV": 1.42}, "structure": {"cell": {"a": 3.967, "c": 6.634}, "sites": [["Hg", "1a", 0, 0, 0], ["Zn", "1b", "1/3", "2/3", 0.486], ["S", "1a", 0, 0, 0.3799], ["S", "1b", "1/3", "2/3", 0.8355]], "relaxed_in": "r²SCAN", "starting_structure": "a calculated one from the Open Quantum Materials Database"}, "ground_state": {"method": "r²SCAN", "program": "dft", "energy_above_hull_meV_per_atom": 56, "band_gap_eV": 0.82, "band_gap_with_spin_orbit_eV": 0.8, "magnetic_order": "none"}, "notes_on_the_results": {"notes": ["The remaining notes are on the crystal's structure and ground state.", "Another structure of this formula, one built by analogy in space group P-4m2, lies 22 meV per atom below the crystal."]}, "run_times": {"this_property": ["HSE06 single point, 2 runs (4 atoms): 6 s (75 k-points) and 10 s (196 k-points) on 16 vCPUs (AMD EPYC).", "HSE06+SOC single point (4 atoms, 75 k-points): 23 s on 16 vCPUs (AMD EPYC).", "Together these used 10 vCPU-minutes."]}}